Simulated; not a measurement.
{"formula": "Sr3Te2S", "space_group": "P-3m1", "property": "dielectric response", "method": {"name": "r²SCAN perturbation theory for the field, and r²SCAN+rVV10 finite displacements for the vibrations, at 0 K", "program": "dft", "known_error": "In our tests against measurements, in r²SCAN, electronic permittivities of main-group and closed-shell compounds were typically 4% too high (65 crystals), and static ones under 20 were 4% off (85, mostly measured at room temperature)."}, "notes": ["The indices and the reflectance, at normal incidence, hold well below the gap and above the vibrations, and the polarisability is by Clausius and Mossotti's relation. A single permittivity is a mean over directions, and the single index and the reflectance follow from the mean electronic permittivity. The principal indices are listed lowest first, and the birefringence is their spread.", "Tensors have x along a and y in the plane of a and b, and a Born tensor is that of the atom at its site's listed position, with a row for each direction of the field. An element's sites are numbered in the structure's order.", "The listed frequencies are harmonic, at Γ and transverse, with each degenerate set given once. Stability away from Γ wasn't calculated.", "The values leave out spin–orbit coupling.", "The remaining notes are on the crystal's structure and ground state.", "The gap in r²SCAN+rVV10 is typically 20 to 30% too narrow, by our tests.", "With spin–orbit coupling a gap in r²SCAN+rVV10 is usually too narrow, so it needn't be nearer the real one than the gap without."], "structure": {"cell": {"a": 4.55, "c": 11.216}, "sites": [["Sr", "1a", 0, 0, 0], ["Sr", "2d", "1/3", "2/3", 0.3537], ["Te", "2d", "1/3", "2/3", 0.8233], ["S", "1b", 0, 0, 0.5]], "relaxed_in": "r²SCAN+rVV10", "starting_structure": "a calculated one from the Open Quantum Materials Database"}, "values": {"static_permittivity": 10.6, "electronic_permittivity": 5.11, "ionic_permittivity": 5.5, "refractive_index": 2.26, "principal_refractive_indices": [2.252, 2.265, 2.265], "birefringence": 0.013, "reflectance_below_the_gap": 0.149, "electronic_polarisability_Å3_per_formula_unit": 27.7, "static_permittivity_tensor": [[10.6, 0, 0], [0, 10.6, 0], [0, 0, 10.5]], "electronic_permittivity_tensor": [[5.13, 0, 0], [0, 5.13, 0], [0, 0, 5.07]], "born_charges_e": [{"site": "Sr1", "mean": 2.28, "tensor": [[2.28, 0, 0], [0, 2.28, 0], [0, 0, 2.26]]}, {"site": "Sr2", "mean": 2.41, "tensor": [[2.38, 0, 0], [0, 2.38, 0], [0, 0, 2.47]]}, {"site": "Te", "mean": -2.26, "tensor": [[-2.25, 0, 0], [0, -2.25, 0], [0, 0, -2.27]]}, {"site": "S", "mean": -2.58, "tensor": [[-2.54, 0, 0], [0, -2.54, 0], [0, 0, -2.65]]}], "infrared_active_frequencies_cm-1": [82, 115, 123, 143, 164, 213], "permittivity_that_each_adds": [0.12, 0.45, 1.7, 1.09, 1.87, 0.27], "other_optical_frequencies_cm-1": [69, 95, 113, 169], "highest_polar_longitudinal_frequency_cm-1": 241}, "ground_state": {"method": "r²SCAN+rVV10", "program": "dft", "energy_above_hull_meV_per_atom": 37, "magnetic_order": "none"}, "notes_on_the_results": {"notes": ["Of the 5.50 that the ions add to the mean permittivity, 1.87 comes from the vibration at 164 cm⁻¹ (kinetic energy 84% S and 16% Sr), 1.70 from that at 123 cm⁻¹ (57% Sr and 42% Te) and 1.09 from that at 143 cm⁻¹ (68% Sr, 16% Te and 16% S). The lowest vibration that adds 0.1 or more is at 82 cm⁻¹ (79% Sr and 12% Te), and adds 0.12. The polar vibrations' mean frequency, weighted by what each adds and taken over inverse squares, is 137 cm⁻¹.", "The lowest optical vibration's kinetic energy is 60% Te and 40% Sr, and the highest one's 72% S and 24% Sr.", "The structure's symmetry forbids piezoelectricity."]}, "run_times": {"this_property": ["r²SCAN+rVV10 finite-difference Γ-point phonons with their ground state (6 atoms, 72 k-points): 12 s on 16 vCPUs (AMD EPYC).", "r²SCAN DFPT permittivity and Born charges with their ground state (6 atoms, 72 k-points, further k-points of its own for the field's response): 54 s on 4 vCPUs (AMD EPYC).", "Together these used 6.8 vCPU-minutes."]}}